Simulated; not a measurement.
{"fragment": "C2H5", "formula": "C2H5", "face": "Al₃Ta(110)", "about": "Part of a network of reactions for the thermal atomic layer deposition of Al3Ta on itself. The slab was cut from the crystal at rev-vdW-DF2's lattice (a = 3.846, c = 8.550 Å), and is 8.1 Å thick, with its lowest 57% of atoms held and Al outermost. In rev-vdW-DF2 it had the lowest surface energy of 23 endings of 9 low-index faces that aren't polar, each in its smallest cell, at chemical potentials midway between those of the film's equilibria with its two neighbouring solids. In rev-vdW-DF2's tests of this slab with Cl, CO and an adatom, a finer k-mesh than the energies' moved an energy of adsorption by up to 0.01 eV (0.7%), a wider cell (where the site was the same) by 0.01 eV (0.6%), and more held layers by 0.04 eV (2.3%), where the percentages are of those energies' mean size.", "method": "Plane-wave PAW DFT. rev-vdW-DF2 made the structures and vibrations, from starts that learned potentials proposed, and r²SCAN+rVV10, optB88-vdW and RPBE are single points on those structures. optB88-vdW is close kin to rev-vdW-DF2, so their agreement shows little, and RPBE has no dispersion, so it binds large fragments too weakly. A star marks what is adsorbed. Each fragment is alone in its cell on a clean face, where a film that grows is crowded and rough. Energies are electronic, with no zero-point energy unless they say so. The slab is Al66Ta18, with its lowest 48 atoms held, in a cell of 1.40 nm² by 25 Å, with a dipole correction. Its k-mesh is 2×2 shifted for structures and 3×3 for energies, which are extrapolated from a Gaussian smearing of 0.2 eV. Each energy had a search for lower electronic states. rev-vdW-DF2's also tested for a magnet, and the other methods have spin only where it found one. Free molecules and solids were relaxed in rev-vdW-DF2 too, in cells and meshes of their own, and each method has one cutoff for them and the slab. Atoms count as bonded within 1.22 times the sum of their covalent radii plus 0.1 Å, and hollows of different stacking aren't told apart. Wavenumbers are with the slab held still, so by the reduced mass the stretch of a bond to one of its atoms is too low, by up to about half where that atom is much the lighter.", "search": "The learned potential PET-MAD relaxed 40 starts, which were made by docking it at random sites. It then tried 16 changes to the lowest. Another learned potential relaxed 96 more starts. DFT relaxed 5 of the proposed structures.", "known_errors": ["Against 9 binding energies of H, O and small molecules on Ru, Rh and Ir, derived from measurements, the mean absolute error was 0.33 eV (29% of the mean size) in rev-vdW-DF2, 0.49 (43%) in r²SCAN+rVV10, 0.33 (29%) in optB88-vdW and 0.29 (25%) in RPBE. In rev-vdW-DF2, all of them were too strong. RPBE's error is mostly that of NH₃ and two alkanes, which it binds too weakly or not at all. In rev-vdW-DF2, 7 differences between them of over 0.2 eV (0.61 on average) were 25% off, and 100% had the right sign. So rev-vdW-DF2 missed our pass mark (0.2 eV and 25%, with differences under 50% off and 85% right in sign). Trends between faces are barely tested. No measured case had a halogen, a precursor or a large ligand, or was on Mo or a compound.", "A random 75 early fragments were searched again, about three times as hard and from another seed. In rev-vdW-DF2 that found a state over 0.1 eV lower (3% of a mean formation energy) in 6 of them, by at most 0.8 eV. The larger ones among them had had about 50 to 65 starts on PET-MAD, where later ones have 112."], "first_starts_that_became_something_else_on_PET-MAD": {"C2H4* + H*": 1}, "formation_energy_eV": {"reaction": "2 CH4(g) → C2H5* + 1.5 H2(g)", "rev-vdW-DF2": 1.0, "r²SCAN+rVV10": 1.18, "optB88-vdW": 0.93, "RPBE": 1.5, "range": "0.57 eV, 49% of their mean size (0.25 eV without RPBE)", "signs": "agree"}, "in_rev-vdW-DF2": {"bonded": "C to 1 Al", "bonds_to_the_slab_Å": {"C1–Al(s)": [2.02]}, "own_bonds_Å": {"C1–H2": 1.1, "C1–H3": 1.11, "C1–C4": 1.53, "C4–H5": 1.1, "C4–H6": 1.1, "C4–H7": 1.11}, "bader_charge_e": -0.72, "bader_charges_e": {"C1": -0.62, "H2": -0.02, "H3": -0.03, "C4": 0.03, "H5": -0.02, "H6": -0.01, "H7": -0.05}, "work_function_eV": {"clean": 4.01, "with_it": 4.16}, "largest_move_of_a_slab_atom_Å": 0.31, "structure_Å": "C1 0.00 0.00 2.33; H2 -0.22 1.04 2.63; H3 -0.87 -0.60 2.66; C4 1.27 -0.50 3.01; H5 1.50 -1.54 2.73; H6 1.20 -0.47 4.11; H7 2.15 0.11 2.74; Al(s) 0.00 -0.02 0.31"}, "run_times": ["a search for a fragment's poses with the learned potential PET-MAD (91 atoms): 175 s on 16 vCPUs (AMD EPYC).", "relaxations with a learned potential, and not DFT (91 atoms): 14 s on one shared H100.", "rev-vdW-DF2 relaxation of a slab, 6 runs (84 to 91 atoms): 35 to 593 s each on 16 vCPUs (AMD EPYC, Intel Xeon).", "rev-vdW-DF2 single point on a slab, with a search for lower electronic states, 3 runs (84 to 91 atoms): 18 to 529 s each on 16 vCPUs (AMD EPYC, Intel Xeon).", "r²SCAN+rVV10 single point on a slab, with a search for lower electronic states, 2 runs (84 to 91 atoms): 126 to 217 s each on 16 vCPUs (AMD EPYC, Intel Xeon).", "optB88-vdW single point on a slab, with a search for lower electronic states, 2 runs (84 to 91 atoms): 29 to 120 s each on 16 vCPUs (AMD EPYC, Intel Xeon).", "RPBE single point on a slab, with a search for lower electronic states, 2 runs (84 to 91 atoms): 28 to 90 s each on 16 vCPUs (AMD EPYC, Intel Xeon).", "rev-vdW-DF2 force constants of an adsorbate by finite differences in the DFT code, 2 runs (91 atoms): 542 to 608 s each on 16 vCPUs (Intel Xeon)."]}